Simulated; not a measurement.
{"formula": "Sc2IrSi3", "space_group": "Cm", "property": "orbital make-up of the electronic states", "method": {"name": "r²SCAN, with Löwdin's projections of the states", "program": "our DFT code", "known_error": "In our tests on 61 crystals, our DFT code and VASP agreed within 0.05 eV on a centre and 1 point on a share nine times in ten, but another choice of orbitals often changes a share by 10 to 60% of itself, and typically moves a centre by 0.1 eV, or by 0.3 for an early metal's d and 0.7 for a metal's p."}, "notes": ["Our DFT code projects the states on free atoms' orbitals, made orthogonal by Löwdin's method, and our own script averages over energy, so counts and shares are approximate.", "A shell's centre is the mean energy of the middle 80% of its filled states, over all its element's atoms, and its marks are the means around their 10% and 90% points. Its count includes its share of the bonds, so a formally empty shell has one too.", "Energies are from the Fermi level, and states are counted down to −12 eV, or −17 for Sc 3d and Si 3p. A shell may have gaps between its marks, so its centre is a mean and needn't be a level. Weight in a distant band can pull a mark far out, and the centre too.", "Densities of states are of both spins, and are converged to about 5%, except beside narrow peaks and in dips. Those at the Fermi level are averaged over about 0.1 eV, so beside a steep edge they take in its tail.", "The rest of the states lies in shells that aren't named, such as most elements' outer s, or in no orbital, as between the atoms. Most metals' empty p shells aren't projected on, so their neighbours' counts and shares take in part of that weight.", "The d shell of Sc is wide enough to take in part of the neighbours' states, so its weight in the filled states and at the Fermi level can be too high.", "These states are calculated without spin–orbit coupling, which would split Ir 5d."], "structure": {"cell": {"a": 9.58, "b": 4.123, "c": 6.468, "beta": 130.31}, "sites": [["Sc", "2a", 0, 0, 0], ["Sc", "2a", 0.1118, 0, 0.6091], ["Ir", "2a", 0.3826, 0, 0.5689], ["Si", "2a", 0.3864, 0, 0.1958], ["Si", "2a", 0.692, 0, 0.9659], ["Si", "2a", 0.7202, 0, 0.3948]], "relaxed_in": "r²SCAN", "starting_structure": "a calculated one from the Alexandria database"}, "values": {"filled_shells": {"Sc 3d": {"electrons_per_atom": 2.0, "centre_eV": -2.32, "lower_mark_eV": -7.0, "upper_mark_eV": -0.3}, "Ir 5d": {"electrons_per_atom": 8.1, "centre_eV": -3.6, "lower_mark_eV": -5.7, "upper_mark_eV": -1.5}, "Si 3p": {"electrons_per_atom": 2.9, "centre_eV": -4.12, "lower_mark_eV": -8.1, "upper_mark_eV": -1.0}}, "states_at_the_fermi_level_per_eV_per_atom": 0.53, "mean_states_per_eV_per_atom_in_ranges_from_the_fermi_level": {"−1.5 to 0 eV": 0.49, "−0.3 to 0 eV": 0.53, "0 to 0.3 eV": 0.42, "0 to 1.5 eV": 0.46}, "shares_at_the_fermi_level_percent": {"Sc 3d": 51, "Si 3p": 25, "Ir 5d": 12, "the rest": 13}, "states_at_the_fermi_level_per_eV_per_atom_of_its_element": {"Sc 3d": 0.81, "Ir 5d": 0.37, "Si 3p": 0.26}}, "ground_state": {"method": "r²SCAN", "program": "our DFT code", "energy_above_hull_meV_per_atom": 80, "magnetic_order": "none"}, "notes_on_the_results": {"notes": ["Within 1.5 eV of the Fermi level the density of states, per eV and atom and averaged over about 0.1 eV, is highest (0.65) at −1.00 eV. Within 1.5 eV of the Fermi level it is lowest (0.32) at −0.55 eV."]}, "run_times": {"this_property": ["Our DFT code, r²SCAN single point with density of states (6 atoms, 10×10×10 k-mesh, 18×18×18 k-mesh for the density of states): 69 s on 16 vCPUs (AMD EPYC)."]}}